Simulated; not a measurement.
{"formula": "CaZn2", "space_group": "Imma", "property": "relaxed structure and ground state", "method": {"name": "rev-vdW-DF2", "program": "VASP 6.6.1", "in_general": "The crystal is relaxed with density functional theory in VASP, a plane-wave PAW code, using rev-vdW-DF2, a nonlocal van der Waals functional, with spin. DFT starts from a learned potential's guess (PET-MAD or PET-OMat) where that lies near the starting structure, and from the starting structure too where the guess goes far. A few collinear magnetic orders are tried wherever a moment survives, and the relaxation keeps the starting symmetry unless such an order lowers it. All this is at 0 K, for perfectly ordered crystals, without zero-point energy, spin–orbit coupling or a Hubbard U. VASP gives the energies, forces and stresses, and our own optimiser moves the atoms and the cell, with the stress corrected for the finite cutoff."}, "structure": {"cell": {"a": 4.54, "b": 7.285, "c": 7.505}, "sites": [["Ca", "4e", 0, 0.25, 0.0496], ["Zn", "8h", 0, 0.06, 0.6644]], "relaxed_in": "rev-vdW-DF2", "starting_structure": "a calculated one from the Materials Project", "before_relaxation": {"space_group": "Imma", "cell": {"a": 4.549, "b": 7.343, "c": 7.431}, "sites": [["Ca", "4e", 0, 0.25, 0.0527], ["Zn", "8h", 0, 0.0642, 0.6635]]}}, "values": {"volume_Å3_per_atom": 20.69, "density_g_per_cm3": 4.57, "formation_energy_eV_per_atom": -0.341, "band_gap_eV": 0.0, "magnetic_order": "none"}, "notes_on_the_results": {"notes": ["Relaxed CaZn₂: space group Imma, 6 atoms in the primitive cell, 20.69 Å³ per atom, 4.57 g/cm³", "Neighbours: Ca has 12 Zn at 3.11 to 3.32 Å and 4 Ca (2 at 3.72 and 2 at 3.77 Å). Zn has 4 Zn (2 at 2.61, 1 at 2.62 and 1 at 2.77 Å) and 6 Ca at 3.11 to 3.32 Å.", "Formation energy: −0.341 eV per atom, from fcc Ca (space group Fm-3m) and hcp Zn (space group P6_3/mmc).", "Magnetism: no moments. No lower state came from starting with parallel spins.", "Band gap (rev-vdW-DF2): none, so it is a metal. The density of states at the Fermi level, averaged over about 0.1 eV, is 0.53 per eV per atom."]}, "run_times": {"this_calculation": ["VASP, rev-vdW-DF2 single point, 4 runs (6 atoms): from 21 s (45 k-points, spin-polarised, light settings) to 51 s (360 k-points) on 16 vCPUs, summing to 2.5 min.", "The learned potential PET-OMat, finite-difference Hessian to precondition DFT's relaxation (6 atoms): 8 s on 4 vCPUs (Intel Xeon).", "VASP, rev-vdW-DF2 relaxation (6 atoms, 160 k-points, 4 steps): 2.0 min on 16 vCPUs (AMD EPYC).", "VASP, rev-vdW-DF2 single point with band energies (6 atoms, 360 k-points, bands at 145 k-points): 1.8 min on 16 vCPUs (Intel Xeon).", "Together these used 1.7 vCPU-hours."]}}